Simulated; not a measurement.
{"formula": "TlCrF4", "space_group": "C2/c", "property": "magnetic ground state among collinear orders", "method": {"name": "r²SCAN+U (U = 1 eV on Cr)", "program": "dft", "known_error": "On oxides and halides with a U in our tests, it told rightly whether a magnet has a net moment or is an antiferromagnet in 158 of 184, missed measured ordered moments by 0.3 μB on average, and gave an order to 10 of 11 that really have none. Its competing phases and elements may have used any of our builds. Put on one zero, their energies agreed within 0.13 meV per atom in nine of ten, but about one magnetic run in fifty ended in another state."}, "notes": ["The moments are spins alone, and a site's is that within a sphere whose radius is about 0.4 of its atom's shortest bond.", "The values with spin–orbit coupling rest on a further run, with no atom moved and the spins started along c. All the others leave it out.", "In our tests on five chlorides and bromides, the gap in r²SCAN with a U was up to 1.5 eV too narrow. We have tested no fluoride, whose gap may be several eV too narrow."], "caution": "Some of these results are doubtful; see the notes after them.", "values": {"magnetic_order": "antiferromagnetic", "kind_of_order_is_decided_in_this_method": true, "net_moment_μB_per_formula_unit": 0.0, "site_moments_μB": {"Cr": [2.37, -2.37]}, "with_spin_orbit": {"sizes_of_spin_moments_μB": {"Cr": 2.37}}, "without_it_on_the_same_k_points": {"sizes_of_spin_moments_μB": {"Cr": 2.37}}, "list_of_orders": [{"order": "spins opposed in all of the Cr–Cr pairs at 3.68 Å, none at 6.45 Å and all at 7.41 Å", "energy_meV_per_magnetic_atom": -4.8}, {"order": "the ground state's order (spins opposed in all of the Cr–Cr pairs at 3.68 Å, all at 6.45 Å and none at 7.41 Å)", "energy_meV_per_magnetic_atom": -4.8}, {"order": "spins opposed in half of the Cr–Cr pairs at 3.68 Å, none at 6.45 Å and half at 7.41 Å", "energy_meV_per_magnetic_atom": -2.3}, {"order": "spins opposed in half of the Cr–Cr pairs at 3.68 Å, all at 6.45 Å and half at 7.41 Å", "energy_meV_per_magnetic_atom": -2.3}, {"order": "parallel spins", "energy_meV_per_magnetic_atom": 0}]}, "structure": {"cell": {"a": 13.883, "b": 5.204, "c": 5.223, "beta": 111.88}, "sites": [["Tl", "4e", 0, 0.2373, 0.25], ["Cr", "4c", 0.25, 0.25, 0], ["F", "8f", 0.1082, 0.3349, 0.8392], ["F", "8f", 0.2199, 0.0582, 0.2773]], "relaxed_in": "r²SCAN+U (U = 1 eV on Cr)", "starting_structure": "a calculated one, made by putting other elements into a structure from the Materials Project or the Crystallography Open Database and relaxing it with the learned potential PET-OMat"}, "ground_state": {"method": "r²SCAN+U", "program": "dft", "energy_above_hull_meV_per_atom": 0}, "notes_on_the_results": {"notes": ["By their coarse meshes of k-points, the list's energies can be several meV off.", "Spins are opposed in all of the Cr–Cr pairs at 3.69 Å and in none at 5.20 Å. The spins form alternating (001) layers, 2.4 Å apart. The pairs that F bridges at over 140° are Cr–F–Cr at 3.69 Å (145°), all opposed.", "This is the lowest state found from ten collinear starts. The list's distances and energies, per Cr, are from rougher runs with fewer k-points, on the structure relaxed from parallel spins. With the two compared states relaxed and with the full k-points, this state lies 5.4 meV per Cr below parallel spins. In rougher runs, whose k-points may differ, another magnetic order lies only 2.5 meV per Cr above the one that is given, and has a gap in r²SCAN+U that is about 0.3 eV narrower. The list leaves out further states, from −2.1 up."]}}